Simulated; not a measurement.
{"formula": "LaCo3", "space_group": "Pmmn", "property": "band gap", "method": {"name": "HSE06, without phonons or spin–orbit coupling", "program": "dft", "known_error": "In our tests HSE06 closed several narrow gaps, of up to 0.3 eV, and an optical one of 0.75 eV. A zero can also be false where the real crystal has a lower symmetry."}, "notes": ["The remaining notes are on the crystal's structure and ground state.", "r²SCAN puts the magnetic metals Cr, Fe and Co too low in energy beside many of their compounds, so one that has been made can seem unstable, most of all where that element is among its competing phases.", "r²SCAN can give a metal moments that are too large, or that the real one lacks, and can choose the wrong order."], "structure": {"origin_choice": 2, "cell": {"a": 4.068, "b": 6.403, "c": 5.54}, "sites": [["La", "2a", 0.25, 0.25, 0.1202], ["Co", "2b", 0.25, 0.75, 0.3666], ["Co", "4e", 0.25, 0.0644, 0.5913]], "relaxed_in": "r²SCAN", "starting_structure": "a calculated one from the Alexandria database"}, "values": {"band_gap_eV": 0.0}, "ground_state": {"method": "r²SCAN", "program": "dft", "energy_above_hull_meV_per_atom": 11, "band_gap_eV": 0.0, "magnetic_order": "antiferromagnetic"}, "notes_on_the_results": {"notes": ["The remaining notes are on the crystal's structure and ground state.", "The crystal lies 11 meV per atom above another structure of this formula, one from Alexandria in space group R-3m."]}, "run_times": {"this_property": ["HSE06 single point with band energies (16 atoms, 64 k-points, bands at 9 k-points, spin-polarised): 2.1 min on 16 vCPUs (AMD EPYC).", "HSE06 single point (16 atoms, 64 k-points, spin-polarised): 2.0 min on 16 vCPUs (Intel Xeon).", "Together these used 65 vCPU-minutes."]}}